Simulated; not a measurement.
{"formula": "BaTi4(PO4)6", "space_group": "R-3", "property": "surface energy and band edges", "of": {"face": "(0 1 -1 2)", "terminations": ["BaO2 (out of BaO4), with O at 1.11 Å beneath it as cut", "2 O (out of BaO4), with O at 1.11 Å beneath it as cut"]}, "method": {"name": "r²SCAN on a slab", "program": "dft"}, "notes": ["The cut isn't flat, but goes round some atoms.", "The cut breaks 7.9 Ba–O (2.70 to 3.31 Å) and 5.3 Ti–O (1.90 to 2.01 Å) bonds per nm², for the two new faces together.", "The slab's two sides differ, so its energy and stress are their means, and any pair of numbers is in the order of the terminations.", "The slab is bare and stoichiometric. A learned potential (PET-OMat) chose its cut.", "The remaining notes are on the crystal's structure and ground state.", "In a wide-gap oxide of Ti, V, Nb, Ta, Mo or W, the gap in r²SCAN is typically 0 to 15% below the measured edge of absorption, by our tests."], "caution": "Some of these results are doubtful; see the notes after them.", "structure": {"cell": {"a": 8.296, "c": 23.272}, "sites": [["Ba", "3a", 0, 0, 0], ["Ti", "6c", 0, 0, 0.151], ["Ti", "6c", 0, 0, 0.3521], ["P", "18f", 0.0002, 0.283, 0.7488], ["O", "18f", 0.0091, 0.1893, 0.0954], ["O", "18f", 0.0324, 0.8304, 0.1961], ["O", "18f", 0.0668, 0.2156, 0.3971], ["O", "18f", 0.0797, 0.2203, 0.6997]], "relaxed_in": "r²SCAN", "starting_structure": "a calculated one from the Materials Cloud three-dimensional crystals database, as copied in the data set Massive Atomic Diversity", "slab": {"atoms": 105, "thickness_A": 18.3, "surface_cell": {"a": 8.3, "b": 9.12, "gamma": 90.0}}}, "values": {"mean_surface_energy_J_per_m2": null, "ionisation_energy_eV": null, "electron_affinity_eV": null}, "ground_state": {"method": "r²SCAN", "program": "dft", "energy_above_hull_meV_per_atom": 0, "magnetic_order": "none"}, "notes_on_the_results": {"notes": ["As cut, the slab has an electric field inside, from a polar cut or from charge that passes between its sides, and it wasn't relaxed. Another termination of this face needn't have one. Such a field tilts a slab's levels, and makes its energy depend on its thickness. So its figures are unreliable, and none is given as a value."], "on_the_method": {"known_error": "None applies, since it gives no value."}}, "run_times": {"this_property": ["The learned potential PET-OMat, first guess at the structure, which DFT may not use (35 atoms): 9 s on 4 vCPUs (Intel Xeon).", "The learned potential PET-OMat, screening and relaxations of candidate slabs, 5 runs: from 3.3 min (at most 128 atoms, 1 face) to 23 min (at most 200 atoms, 6 faces) on 16 vCPUs, summing to 57 min.", "r²SCAN relaxation in a fixed cell, 6 runs (4 k-points, cell with vacuum): from 26 s (70 atoms, 8 steps) to 2.0 min (175 atoms, 8 steps) on 16 vCPUs (AMD EPYC), summing to 6.1 min.", "r²SCAN single point, 12 runs: from 10 s (70 atoms, 4 k-points, cell with vacuum) to 6.5 min (105 atoms, 42 k-points, cell with vacuum) on 16 vCPUs (AMD EPYC), summing to 14 min.", "r²SCAN single point, 4 runs (35 atoms, 36 k-points): 29 to 40 s each on 4 vCPUs (AMD EPYC), summing to 2.3 min.", "r²SCAN single point with band energies, 3 runs (cell with vacuum): from 36 s (105 atoms, 9 k-points, bands at 8 k-points) to 3.5 min (175 atoms, 6 k-points, bands at 17 k-points) on 16 vCPUs (AMD EPYC), summing to 5.2 min.", "r²SCAN single point with band energies (35 atoms, 16 k-points, bands at 1 k-point): 10 s on 4 vCPUs (AMD EPYC).", "HSE06 single point with band energies (35 atoms, 16 k-points, bands at 3 k-points): 38 s on 16 vCPUs (AMD EPYC).", "HSE06 single point, 3 runs (cell with vacuum): from 43 s (70 atoms, 4 k-points) to 1.8 min (105 atoms, 2 k-points) on 16 vCPUs (AMD EPYC), summing to 3.9 min.", "Together these used 23 vCPU-hours.", "These runs were for 4 cuts of its faces together."]}}